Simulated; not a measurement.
{"formula": "Bi2Te3", "space_group": "R-3m", "property": "a dopant's or impurity's charge states, levels and formation energy", "of": {"defect": "interstitial Ar"}, "series": ["Guests between the atoms in Bi2Te3 (R-3m)", "Ar between the atoms in different crystals"], "results": {"r²SCAN+rVV10": {"method": {"name": "r²SCAN+rVV10 supercell at one k-point, searched from several starting structures in PBEsol, corrected for its size, and set against HSE06's band edges, with the energies of the states that are stable or nearly so from a larger supercell of 95 atoms at four k-points", "program": "VASP 6.6.1 for the supercells and the alignment of the band edges, and our DFT code for the host's permittivities, gap in HSE06 and competing phases, with our own scripts for the search, the relaxations and the size correction", "known_error": "As it's run here, against 10 measured levels of interstitials (all in Si or Ge), this method was 0.08 eV off on average, or 7% of the gap (18% at worst), where guessing mid-gap is 27% off. Any that it didn't find in the gap (2) count as at its edge. That passed our mark. For impurities of all sorts it missed our pass mark in Ge, since it lacked over a fifth of the levels and it often mistook the change from one guest to another: 29 levels were 24% of the gap off on average, and mostly too high. The tests of the method as it's run here weren't blind: the calculation, and our rules for which values count, were refined after results on those cases had been seen, though nothing was fitted to them. Formation energies were checked only for 8 interstitial 3d metals in Si, and were 0.43 eV (16%) from measured ones on average, and mostly too low.", "formation_energies": "They are VASP's, all lowered by 0.05 eV, which is our DFT code's difference from it on single points at a charge of 0, each with its own elements. That is because VASP's PAW files here are lighter."}, "values": {"host_band_gap_in_HSE06_eV": 0.84, "stable_charges": [0], "transition_levels": [], "formation_energy_with_fermi_level_at_valence_band_top_eV": {"+2": 1.92, "+1": 2.37, "0": 1.91}, "formation_energy_with_fermi_level_in_mid_gap_eV": 1.91, "growth_for_these_energies": {"favours_the_defect": "most", "chemical_potentials_from_elements_at_0_K_eV": {"Ar": 0.0}, "in_equilibrium_with": ["elemental Ar"]}}, "bader_charges": {"method": "Bader's partition of r²SCAN+rVV10's density in our DFT code, on VASP's structures and spins, in units of e. They are usually much smaller than formal charges.", "by_the_cell's_charge": {"0": {"guest": -0.11, "nearest_neighbours": [{"element": "Bi", "count": 2, "mean_charge": 0.77, "in_the_perfect_crystal": 0.74}, {"element": "Te", "count": 6, "mean_charge": -0.43, "in_the_perfect_crystal": -0.42}]}}}, "second_code": {"method": "Our DFT code repeated the stable states in r²SCAN+rVV10 as single points on VASP's structures and spins, with its own PAW files and its own energies of the elements. It then searched each for a lower electronic state, with the spin free and the atoms held. The structures, the band edges, any change in a larger supercell and any hydrogen-like estimate are taken from the first calculation, so those aren't checked.", "formation_energy_from_the_elements_in_mid_gap": {"VASP_eV": 1.96, "dft_eV": 1.91, "difference_as_percent": -2.4}, "search_by_charge": {"0": "It found no state more than 0.05 eV lower."}}}, "HSE06": {"method": {"name": "HSE06 supercell at one k-point, with the atoms relaxed from where r²SCAN+rVV10 left them after a search in PBEsol, and corrected for its size, with r²SCAN+rVV10's changes of energy in a larger supercell of 95 atoms at four k-points", "program": "Our DFT code, after the semilocal runs in VASP 6.6.1, with our own scripts for the search, the relaxations and the size correction", "known_error": "As it's run here, against 9 measured levels of interstitials (all in Si or Ge), this method was 0.13 eV off on average, or 12% of the gap (28% at worst), where guessing mid-gap is 26% off. Any that it didn't find in the gap (2) count as at its edge. That missed our pass mark, since it lacked over a fifth of the levels. It gave no value for 1 more. For impurities of all sorts it missed our pass mark in Ge, since it lacked over a fifth of the levels and it often mistook the change from one guest to another: 30 levels were 24% of the gap off on average, and mostly too high. The tests of the method as it's run here weren't blind: the calculation, and our rules for which values count, were refined after results on those cases had been seen, though nothing was fitted to them."}, "values": {"host_band_gap_eV": 0.86, "stable_charges": [2, 0], "transition_levels": [{"charges": "+2/0", "above_valence_band_eV": 0.08, "below_conduction_band_eV": 0.78}]}}, "DD-RSH-CAM": {"method": {"name": "DD-RSH-CAM supercell at one k-point, with the atoms relaxed from where r²SCAN+rVV10 left them after a search in PBEsol, and corrected for its size, with r²SCAN+rVV10's changes of energy in a larger supercell of 95 atoms at four k-points", "program": "Our DFT code, after the semilocal runs in VASP 6.6.1, with our own scripts for the search, the relaxations and the size correction", "known_error": "As it's run here, against 9 measured levels of interstitials (all in Si or Ge), this method was 0.23 eV off on average, or 20% of the gap (54% at worst), and mostly too high, where guessing mid-gap is 26% off. Any that it didn't find in the gap (2) count as at its edge. That missed our pass mark, since it lacked over a fifth of the levels. It gave no value for 1 more. For impurities of all sorts it missed our pass mark in Ge, since it lacked over a fifth of the levels and it often mistook the change from one guest to another: 30 levels were 23% of the gap off on average, and mostly too high. The tests of the method as it's run here weren't blind: the calculation, and our rules for which values count, were refined after results on those cases had been seen, though nothing was fitted to them."}, "values": {"host_band_gap_eV": 0.7, "stable_charges": [0], "transition_levels": []}}}, "agreement": "The functionals r²SCAN+rVV10, HSE06 and DD-RSH-CAM disagree on whether this defect can turn positive (a donor level): in r²SCAN+rVV10 and DD-RSH-CAM it is stable at a charge of 0; in HSE06 at +2 and 0. A level counts here however deep it is, and needn't dope the crystal. No level has a value in two of them. These results aren't independent: the hybrids start from r²SCAN+rVV10's structures and spins, or from each other's, and try no other charge, and r²SCAN+rVV10 takes HSE06's band edges.", "formation_energy_from_the_elements_in_mid_gap": {"about": "The guest comes from its element at 0 K, and any atom that it replaces returns to its own, so no compound limits their chemical potentials. The Fermi level is in the middle of HSE06's gap, and each method has its own lowest charge there. The elements have r²SCAN's structures and magnetic orders in each method, but for weak moments and moves worth under 0.05 eV, and any change that r²SCAN found in a larger supercell is added in each. Unless it's noted otherwise, the r²SCAN and rev-vdW-DF2 values are VASP's, shifted by our DFT code's difference from it on single points in r²SCAN. The HSE06 value comes from the same code and supercells as its levels, with no dispersion forces. The rev-vdW-DF2 value comes from single points in VASP on r²SCAN's structures and spins, at each charge within 0.5 eV of the lowest in r²SCAN. HSE06's and rev-vdW-DF2's formation energies haven't been checked against measurements.", "r²SCAN+rVV10": {"program": "VASP, shifted towards our DFT code", "charge": 0, "energy_eV": 1.91}, "HSE06": {"program": "our DFT code", "charge": 0, "energy_eV": 2.16, "by_charge_with_fermi_level_at_valence_band_top_eV": {"+2": 2.0, "0": 2.16}}, "rev-vdW-DF2": {"program": "VASP, shifted towards our DFT code", "charge": 0, "energy_eV": 1.99}, "agreement": {"on_the_sign": "they agree", "spread_eV": 0.25, "spread_as_percent_of_the_mean_size": 12}}, "explaining_quantities": {"about": "These are for the first supercell, and the charges that came out stable, except those whose energy is only an estimate. Each functional relaxes from the last one's structure, and stops once it's predicted to gain under 8 meV more (16 in r²SCAN, after its first step), so distances may be a few hundredths of an Å off its own minimum, or still the last one's. One k-point can split bonds that should be equal, by as much as 6% for a soft centre in a narrow gap, and so a splitting of that size doesn't show a real distortion. A guest's move off its site may be false too. Orbitals are Kohn–Sham ones at the supercell's one k-point, which misses the band edges, and count from that functional's own valence-band top with no correction for the cell's charge, so they aren't transition levels. The nearest atoms needn't all be bonded.", "host_band_edges_on_r²SCAN+rVV10's_structure_with_the_mean_potentials_aligned": {"r²SCAN+rVV10": {"valence_band_top_eV": 0.0, "conduction_band_bottom_eV": 0.66}, "HSE06": {"valence_band_top_eV": -0.18, "conduction_band_bottom_eV": 0.66}}, "host_static_permittivity_in_r²SCAN_principal_values": [23.5, 102.9, 102.9], "r²SCAN+rVV10": {"moments_and_shares": "within VASP's atomic spheres", "by_charge": {"0": {"nearest_atoms_Å": {"Te": [3.15, 3.15, 3.15, 3.15, 3.17, 3.18], "Bi": [3.29, 3.3]}, "largest_move_of_a_host_atom_Å": 0.29, "the_cell's_moment_μB": 0, "highest_filled_orbital": {"eV": -0.3, "percent_on_the_guest": 0}, "lowest_empty_orbital": {"eV": 1.15, "percent_on_the_guest": 0}}}}, "HSE06": {"moments_and_shares": "Hirshfeld's and Voronoi's, in our DFT code", "by_charge": {"+2": {"nearest_atoms_Å": {"Te": [3.06, 3.23, 3.39, 3.53, 3.71], "Bi": [3.11]}, "largest_move_of_a_host_atom_Å": 1.8, "the_cell's_moment_μB": 0, "highest_filled_orbital": {"eV": -0.2, "percent_on_the_guest": 0}, "lowest_empty_orbital": {"eV": 1.21, "percent_on_the_guest": 2}}, "0": {"nearest_atoms_Å": {"Te": [3.17, 3.17, 3.17, 3.18, 3.19, 3.19], "Bi": [3.32, 3.32]}, "largest_move_of_a_host_atom_Å": 0.29, "the_cell's_moment_μB": 0, "highest_filled_orbital": {"eV": -0.28, "percent_on_the_guest": 0}, "lowest_empty_orbital": {"eV": 1.43, "percent_on_the_guest": 0}}}}, "DD-RSH-CAM": {"moments_and_shares": "Hirshfeld's and Voronoi's, in our DFT code", "by_charge": {"0": {"nearest_atoms_Å": {"Te": [3.16, 3.17, 3.17, 3.17, 3.19, 3.19], "Bi": [3.31, 3.31]}, "largest_move_of_a_host_atom_Å": 0.31, "the_cell's_moment_μB": 0, "highest_filled_orbital": {"eV": -0.32, "percent_on_the_guest": 0}, "lowest_empty_orbital": {"eV": 1.25, "percent_on_the_guest": 0}}}}}, "structure": {"host": {"relaxed_in": "r²SCAN+rVV10", "relaxed_by": "our DFT code", "cell": {"a": 4.395, "c": 31.38}, "sites": [["Bi", "6c", 0, 0, 0.3984], ["Te", "3a", 0, 0, 0], ["Te", "6c", 0, 0, 0.2137]], "starting_structure": "a measured one from the Crystallography Open Database"}, "defect_in_r²SCAN+rVV10": {"supercell_vectors_Å": [[-10.987, 3.806, 0.0], [-2.197, 6.344, -10.46], [-2.197, -8.881, -10.46]], "the_16_nearest_atoms_from_the_guest_by_charge_Å": {"0": [["Te", 0.02, -2.7, 1.62], ["Te", 2.33, -1.4, -1.59], ["Te", -0.02, 2.71, -1.61], ["Te", -2.33, 1.42, 1.59], ["Te", -2.38, -1.39, -1.57], ["Te", 2.38, 1.41, 1.57], ["Bi", -0.01, -0.01, -3.29], ["Bi", 0.01, 0.03, 3.3], ["Te", -4.38, -2.47, 1.43], ["Te", 4.37, -2.49, 1.44], ["Te", 4.39, 2.48, -1.43], ["Te", -4.37, 2.51, -1.43], ["Te", -0.05, -5.09, -1.43], ["Te", 0.05, 5.11, 1.44], ["Bi", -2.25, -3.83, 3.22], ["Bi", 4.46, -0.03, -3.2]]}}}, "notes": {"on all the methods": ["Charges from +2 to −2 were calculated, in a supercell of 50 atoms whose images lie 11.6 Å apart. There, at one mean-value k-point, away from Γ, VASP relaxed 98 defect structures with PBEsol, and then, with r²SCAN+rVV10, the best at each charge that the defect held. A relaxation stops, often at its first step in the second functional, once it is predicted to gain under 4 meV more in the first or 8 meV in the second (16 after its first step), and that gain is counted. One that runs out of steps may have up to 50 meV left. The size correction (after Kumagai and Oba) uses a static permittivity of 23 to 103 by axis. Of the structures in PBEsol, 72 began from random places, at charges of +2, +1 and 0, and six of these came to no usable end. An earlier best structure at each such charge was also relaxed further in PBEsol, towards a tolerance of 0.2 meV. Where PBEsol left other forms near the best there, the lowest few were relaxed in r²SCAN+rVV10 too. Last, three in PBEsol began from the best structure of a nearby charge. That stage, with its finds carried to nearby charges, lowered the first supercell's own state by 0.28 eV at +2.", "Only its likeliest places and some random ones were calculated, so a lower one may have been missed.", "A guest that takes a host atom's site, and leaves that atom between the others, can count as this defect too, but the search often misses such forms. The values aren't compared with those of the two as separate defects, which may cost less.", "Only the nearest neighbours are listed, so longer bonds may be left out.", "Every value leaves out spin–orbit coupling, which in r²SCAN+rVV10 narrows the host's gap by 0.60 eV (88%).", "The host was relaxed with its symmetry kept. On a coarser k-mesh that both codes took, VASP's gap with the supercell's PAW files differs from our DFT code's in HSE06 by −0.060 eV (−7.1%), and in DD-RSH-CAM by −0.023 eV (−3.4%). The conduction-band bottom is set by our DFT code's gap, so depths below it from VASP's cells would change by as much against VASP's own.", "DD-RSH-CAM's share of exact exchange comes from the electronic permittivity in r²SCAN, and wasn't made self-consistent. Fitted to the screening in the random-phase approximation on r²SCAN's bands, its inverse range is 1.16 Å⁻¹.", "Spin–orbit coupling closes the host's gap in r²SCAN, or nearly does, and may invert its bands, so that gap's change may understate how far the edges move.", "The search can still miss a lower structure. In 91 settled defects of a random sample, twelve further random starting structures at each charge that they held lowered the least energy at some Fermi level by over 0.1 eV in 11, in r²SCAN's first supercell. The median of those falls was 0.4 eV (17% of the gap), and the largest 1.9 eV. Counting unstable charges too, 27 of 424 states fell by over 0.1 eV. This record's search had one more round than was tested there, and how often that still misses a structure wasn't measured.", "At a charge of +2, the search's last stage replaced its earlier state, for a gain of under 0.5 eV. That earlier state could still be the lower in a larger supercell or a hybrid.", "To scale any error here, 0.1 eV is 12% of this crystal's gap in HSE06. The tests and other runs of ours that the methods' notes cite mostly used earlier builds of the programs."], "on r²SCAN+rVV10": ["Aligned by the mean electrostatic potential, HSE06's valence-band top lies 0.18 eV below r²SCAN+rVV10's, and its conduction-band bottom level with r²SCAN+rVV10's, whose gap is 0.66 eV with the supercell's settings. Unless it is said below, a deep level stays put while those edges move, so its depth changes by that edge's shift.", "With r²SCAN+rVV10, VASP also relaxed the states that are stable or nearly so in a larger supercell, of 95 atoms whose images lie 15.2 Å apart, and corrected them likewise. That changed their energies by −0.09 eV at +2, −0.07 eV at +1 and −0.18 eV at 0. In that cell they and the perfect crystal were last relaxed with four k-points in place of one, which by itself changed their energies by up to 0.25 eV, except that a state with a trapped or a widely spread carrier kept one, and takes that change from a state without it. The results include those changes, while the structures are the first cell's. Any other charge takes the change of the nearest one that was repeated. Counting from the valence-band top, the first cell alone gave (+2/0) at 0.04 eV. A still larger cell might move the formation energy by up to as much again, either way.", "The defect is neutral at every Fermi level, with no level in the gap. No positive state was found to be stable in the gap (though the crossing (+2/0) lies only 0.01 eV inside the valence band).", "At a charge of 0, it has 6 Te at 3.15 to 3.18 Å and 2 Bi at 3.29 Å.", "At a charge of +2 it or the atoms near it can rearrange, but the best such structure that was found misses being stable by 0.01 eV where it comes nearest: it has 5 Te at 3.04 to 3.67 Å and 1 Bi at 3.09 Å, and one Te atom has moved 1.8 Å away from it, and two Te have formed a bond of 2.78 Å.", "The supercell's shape and volume were held, and the strain around this Ar reaches its images, so the formation energies may be too high or too low.", "At a charge of +1, where it isn't stable, the last carriers may be the band's own, which only so small a cell holds near the defect.", "The chemical potentials rest on energies at 0 K in r²SCAN+rVV10, by our DFT code, of the elements, the host and any competing phases, each relaxed within its symmetry and searched for lower magnetic states in small cells. Those phases were picked from lists of known and predicted crystals by earlier calculations and learned potentials' estimates, so one may have been missed. Unmeasured cells that seem to be only the host with a little of the guest weren't counted."], "on HSE06": ["Where this defect is positive, the Ar atom itself probably stays neutral, and the carriers lie mostly on the host's atoms, so those levels aren't Ar's own. It wasn't tested whether the same distortion would hold them without the Ar, and no barrier to it was calculated.", "Our DFT code then relaxed the perfect cell and three of the defect's structures in HSE06, on the same lattice but without dispersion forces. The perfect cell's atoms moved by up to 0.03 Å, which gained 0.03 eV, and the defect's structures were given the same moves beforehand. The valence-band top and the gap of 0.86 eV are HSE06's by our DFT code for the crystal's own cell, whose atoms were relaxed likewise, but on a k-mesh and with its symmetry kept. That widened the gap by 0.02 eV.", "At each structure's end our DFT code searched for a lower electronic state, with the net spin free. The atoms were held in that search, so it can miss a state that is lower only once they have moved. For the states that count it found none more than 0.03 eV lower.", "With r²SCAN+rVV10, VASP also relaxed the states that are stable or nearly so in a larger supercell, of 95 atoms whose images lie 15.2 Å apart, and corrected them likewise. That changed their energies by −0.09 eV at +2, −0.07 eV at +1 and −0.18 eV at 0. In that cell they and the perfect crystal were last relaxed with four k-points in place of one, which by itself changed their energies by up to 0.25 eV, except that a state with a trapped or a widely spread carrier kept one, and takes that change from a state without it. HSE06 wasn't run in that cell, and its energies at those charges are given the same changes. Any other charge takes the change of the nearest one that was repeated.", "As the Fermi level rises through the gap, the defect's charge goes from +2 to 0. (+2/0) lies 0.08 eV above the valence-band top and 0.78 eV below the conduction-band bottom. It takes more than one electron at once (negative U), and there the charge +1 lies 0.35 eV higher. No negative state was found to be stable in the gap.", "Counting from the valence-band top, the study from r²SCAN+rVV10's energies, in HSE06's gap of 0.84 eV on r²SCAN's structure, has no level in the gap.", "At a charge of 0, it has 6 Te at 3.17 to 3.19 Å and 2 Bi at 3.32 Å. At a charge of +2, it has 5 Te at 3.06 to 3.71 Å and 1 Bi at 3.11 Å, and one Te atom has moved 1.8 Å away from it, and two Te have formed a bond of 2.75 Å.", "The defect's own relaxation in HSE06 gained 0.03 eV at +2, 0.02 eV at +1 and 0.01 eV at 0.", "The following capture's numbers are only for information, and aren't settled, since one of its two states isn't counted as stable. At a charge of +2 the defect can capture an electron from the conduction-band bottom, which frees 0.44 eV. The atoms then move, by 22.2 amu^½ Å in mass-weighted distance, and give 0.71 eV to phonons, which is more than that, so it gives off no light. Of that relaxation, 0.04 eV is the correction for the cell's size, mostly for the ions' polarisation beyond it. The motion and its forces are only those within the cell. By the forces that set off that motion, the phonons' mean energy is 4 meV, and so the Huang–Rhys factor is 162. The two states' parabolas cross 0.03 eV up, which is the classical barrier to capture without light. Any error in HSE06's gap passes into these energies. This capture is at the level (+2/+1), 0.43 eV above the valence-band top and 0.44 eV below the conduction-band bottom. That isn't among the levels above, since the state at a charge of +1 misses being stable by 0.35 eV where it comes nearest. In that state, with one unpaired electron and 58% of the atoms' spin on two Te, it has 6 Te at 3.19 to 3.35 Å and 2 Bi at 3.22 to 3.53 Å, and one Te atom has moved 0.8 Å away from it, and two Te have formed a bond of 3.21 Å.", "That near the valence-band top, and at so high a charge, (+2/0) may not lie in the gap at all, given the error of the correction for the cell's size."], "on DD-RSH-CAM": ["Our DFT code then relaxed the perfect cell and three of the defect's structures in DD-RSH-CAM, on the same lattice but without dispersion forces. The perfect cell's atoms hardly moved. The valence-band top and the gap of 0.70 eV are DD-RSH-CAM's by our DFT code for the crystal's own cell, whose atoms were relaxed likewise, but on a k-mesh and with its symmetry kept. That hardly changed the gap. DD-RSH-CAM's share of exact exchange falls from 100% at short range to 4% at long range, which is the inverse of the crystal's electronic permittivity, and is half way between at 0.4 Å.", "At each structure's end our DFT code searched for a lower electronic state, with the net spin free. The atoms were held in that search, so it can miss a state that is lower only once they have moved. For the states that count it found none more than 0.03 eV lower.", "With r²SCAN+rVV10, VASP also relaxed the states that are stable or nearly so in a larger supercell, of 95 atoms whose images lie 15.2 Å apart, and corrected them likewise. That changed their energies by −0.09 eV at +2, −0.07 eV at +1 and −0.18 eV at 0. In that cell they and the perfect crystal were last relaxed with four k-points in place of one, which by itself changed their energies by up to 0.25 eV, except that a state with a trapped or a widely spread carrier kept one, and takes that change from a state without it. DD-RSH-CAM wasn't run in that cell, and its energies at those charges are given the same changes. Any other charge takes the change of the nearest one that was repeated.", "The defect is neutral at every Fermi level, with no level found in the gap. No positive state was found to be stable in the gap (though the crossing (+2/0) lies only 0.05 eV inside the valence band). No negative state was found to be stable in the gap.", "Counting from the valence-band top, the study from r²SCAN+rVV10's energies, in HSE06's gap of 0.8 eV, has no level in the gap.", "At a charge of 0, it has 6 Te at 3.16 to 3.19 Å and 2 Bi at 3.31 Å.", "At a charge of +2 it can rearrange, but the best such structure that was found misses being stable by 0.09 eV where it comes nearest: it has 5 Te at 3.05 to 3.70 Å and 1 Bi at 3.11 Å, and one Te atom has moved 1.8 Å away from it, and two Te have formed a bond of 2.76 Å.", "The defect's own relaxation in DD-RSH-CAM gained 0.01 eV at +2, 0.01 eV at +1 and 0.01 eV at 0."]}, "run_times": ["HSE06 single point, with a search for lower states, in our DFT code, 2 runs (50 to 51 atoms): 452 to 588 s each on 8 vCPUs (Intel Xeon).", "HSE06 relaxation, with a search for lower states, in our DFT code, 5 runs (50 to 51 atoms): 285 to 1,273 s each on 8 vCPUs (AMD EPYC, Intel Xeon).", "HSE06 band edges of the host in our DFT code, 2 runs (5 atoms): 8 to 10 s each on 16 vCPUs (AMD EPYC).", "HSE06 relaxation of the host's own cell in our DFT code (5 atoms): 56 s on 8 vCPUs (Intel Xeon).", "DD-RSH-CAM single point, with a search for lower states, in our DFT code (50 atoms): 494 s on 8 vCPUs (AMD EPYC).", "DD-RSH-CAM relaxation, with a search for lower states, in our DFT code, 4 runs (50 to 51 atoms): 234 to 1,243 s each on 8 vCPUs (AMD EPYC, Intel Xeon).", "DD-RSH-CAM band edges of the host in our DFT code (5 atoms): 10 s on 16 vCPUs (AMD EPYC).", "DD-RSH-CAM relaxation of the host's own cell in our DFT code (5 atoms): 15 s on 8 vCPUs (AMD EPYC).", "HSE06 single point of a reference in our DFT code (1 atoms): 5 s on 8 vCPUs (AMD EPYC).", "r²SCAN+rVV10 single point, with a search for lower states, in our DFT code, 2 runs (50 to 51 atoms): 40 to 97 s each on 8 vCPUs (AMD EPYC, Intel Xeon).", "r²SCAN+rVV10 single point of a reference in our DFT code (1 atoms): 7 s on 8 vCPUs (Intel Xeon)."]}